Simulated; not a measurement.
{"formula": "MgHg4Te5", "space_group": "I-4m2", "property": "Raman spectrum", "method": {"name": "harmonic modes at Γ, from force constants by displacements in r²SCAN+rVV10, and Born charges and Raman tensors by perturbation theory in r²SCAN, with Placzek's formula for a powder's areas at 532 nm and 300 K, off resonance", "program": "The DFT code, with our own scripts for the modes, their symmetries and their areas", "known_error": "In our tests on 40 insulators, half of 110 measured Raman lines were met within 1.4%, and nine in ten within 7%."}, "notes": ["Strongest means of largest area. Widths aren't calculated, and a narrow line may stand taller.", "Only a few kinds of bond are examined in naming a mode's motion, so it may also stretch others.", "Stability away from Γ wasn't calculated.", "The remaining notes are on the crystal's structure and ground state.", "With spin–orbit coupling a gap in r²SCAN+rVV10 is usually too narrow, so it needn't be nearer the real one than the gap without."], "caution": "Some of these results are doubtful; see the notes after them.", "values": {"lines_allowed_by_symmetry": 18, "strongest_line_cm-1": null, "strongest_line_percent_of_area": null, "strongest_line_efficiency_1e-9_per_cm_per_sr": null, "total_efficiency_1e-9_per_cm_per_sr": null, "lines": [{"frequency_cm-1": 14, "symmetry": "E", "area_percent_of_strongest": null, "kinetic_energy_and_motion": "Hg 78%, Te 22%"}, {"frequency_cm-1": 19, "symmetry": "E", "area_percent_of_strongest": null, "kinetic_energy_and_motion": "Hg 76%, Te 24%"}, {"frequency_cm-1": 21, "symmetry": "E", "area_percent_of_strongest": null, "kinetic_energy_and_motion": "Hg 72%, Te 28%"}, {"frequency_cm-1": 35, "symmetry": "E", "area_percent_of_strongest": null, "kinetic_energy_and_motion": "Te 74%"}, {"frequency_cm-1": 49, "symmetry": "A1", "area_percent_of_strongest": null, "kinetic_energy_and_motion": "Hg 67%, Te 33%"}, {"frequency_cm-1": 57, "symmetry": "B2", "area_percent_of_strongest": null, "kinetic_energy_and_motion": "Hg 57%, Te 40%"}, {"frequency_cm-1": 84, "symmetry": "A1", "area_percent_of_strongest": null, "kinetic_energy_and_motion": "Hg 90%"}, {"frequency_cm-1": 99, "symmetry": "B2", "area_percent_of_strongest": null, "kinetic_energy_and_motion": "Te 50%, Hg 48%; stretches Hg–Te"}, {"frequency_cm-1": 110, "symmetry": "E", "area_percent_of_strongest": null, "kinetic_energy_and_motion": "Te 66%, Hg 34%; stretches Hg–Te"}, {"frequency_cm-1": 117, "symmetry": "E", "area_percent_of_strongest": null, "kinetic_energy_and_motion": "Te 72%, Hg 28%; stretches Hg–Te"}, {"frequency_cm-1": 120, "symmetry": "B2", "area_percent_of_strongest": null, "kinetic_energy_and_motion": "Te 73%, Hg 25%; stretches Hg–Te"}, {"frequency_cm-1": 126, "symmetry": "E", "area_percent_of_strongest": null, "kinetic_energy_and_motion": "Te 76%, Hg 24%; stretches Hg–Te"}, {"frequency_cm-1": 128, "symmetry": "A1", "area_percent_of_strongest": null, "kinetic_energy_and_motion": "Te 88%"}, {"frequency_cm-1": 131, "symmetry": "B2", "area_percent_of_strongest": null, "kinetic_energy_and_motion": "Te 85%; stretches Hg–Te"}, {"frequency_cm-1": 132, "symmetry": "E", "area_percent_of_strongest": null, "kinetic_energy_and_motion": "Te 78%, Hg 22%; stretches Hg–Te"}, {"frequency_cm-1": 134, "symmetry": "A1", "area_percent_of_strongest": null, "kinetic_energy_and_motion": "Te 69%, Hg 31%; stretches Hg–Te"}, {"frequency_cm-1": 247, "symmetry": "E", "area_percent_of_strongest": null, "kinetic_energy_and_motion": "Mg 83%, Te 17%; stretches Mg–Te"}, {"frequency_cm-1": 265, "symmetry": "B2", "area_percent_of_strongest": null, "kinetic_energy_and_motion": "Mg 92%; stretches Mg–Te"}], "optical_modes_by_where_symmetry_allows_them": {"Raman": "4A1", "Raman and infrared": "5B2 + 9E"}, "mean_electronic_permittivity": null}, "structure": {"cell": {"a": 4.612, "c": 32.401}, "sites": [["Mg", "2a", 0, 0, 0], ["Hg", "4e", 0, 0, 0.1996], ["Hg", "4e", 0, 0, 0.401], ["Te", "2c", 0, 0.5, 0.25], ["Te", "4f", 0, 0.5, 0.0481], ["Te", "4f", 0, 0.5, 0.6493]], "relaxed_in": "r²SCAN+rVV10", "starting_structure": "a calculated one from the Materials Project"}, "ground_state": {"method": "r²SCAN+rVV10", "program": "dft", "energy_above_hull_meV_per_atom": 7, "magnetic_order": "none"}, "notes_on_the_results": {"notes": ["In r²SCAN+rVV10 the crystal has almost no gap, so any laser would be in resonance.", "In r²SCAN+rVV10 the least direct gap is only 0.10 eV, under our limit of 0.3 eV, below which the response to a field may not be converged.", "In r²SCAN+rVV10 the least direct gap is only 0.10 eV, under our limit of 0.7 eV, below which a response of third order depends strongly on the gap, and may not be converged. So the lines' areas, the permittivity and any longitudinal frequency are unsettled, and nothing that rests on them counts as a value.", "Its lines under 50 cm⁻¹ aren't counted among the strongest, in the shares or in the efficiencies. They lie close to the laser's own line, and their areas go nearly as the inverse square of an unsure frequency. As calculated, and in percent of the strongest line above 50 cm⁻¹, those areas are under 1 at 14, 94 at 19, 112 at 21, 450 at 35 and 72 at 49 cm⁻¹.", "By the unsettled areas, the line of largest area above 50 cm⁻¹, at 134 cm⁻¹ and of symmetry A1, has an efficiency of 9834 × 10⁻⁹ per cm and steradian, and 24% of the area of all the transverse lines above 50 cm⁻¹. Together, they have 41330 × 10⁻⁹ per cm and steradian.", "In the vibration at 134 cm⁻¹, with the largest move of an atom taken as 0.1 Å, the first-order changes of length include +0.02 Å for Mg–Te (2.78 Å long) and −0.08 to +0.08 Å for Hg–Te (2.82 to 2.83 Å long).", "For the three strongest lines above 50 cm⁻¹ by the unsettled areas, the sites with at least 15% of the kinetic energy are: Te3 (62%) and Hg2 (20%) in the A1 line at 134 cm⁻¹; Te3 (60%) and Hg1 (25%) in the B2 line at 120 cm⁻¹; Te3 (47%), Te2 (21%) and Hg2 (16%) in the E line at 126 cm⁻¹. An element's sites are numbered in the structure's order.", "With a least direct gap of only 0.10 eV in r²SCAN+rVV10, the Raman strengths are rough, and in our test a gap of 1.2 eV gave ZnO the wrong strongest line. They grow fast as a gap narrows, so any error in the gap shows in them, and a laser of 2.33 eV that is near the real gap, or above it, gives other strengths, by resonance.", "The lowest frequency is too near zero to tell whether the crystal would distort, since for such a vibration a real one under 20 cm⁻¹ can't be told from an imaginary one.", "Polar modes are given at their transverse frequencies, with only the Raman area that is scattered within about 15 cm⁻¹ of those. Their longitudinal and oblique waves scatter at other frequencies, up to 274 cm⁻¹, and are left out of the lines, the total and the shares.", "Spin–orbit coupling, which this spectrum leaves out, closes the crystal's calculated gap, and if it closes the real one these values don't hold.", "The remaining notes are on the crystal's structure and ground state.", "In r²SCAN+rVV10, a gap as narrow as this crystal's is often half the real one, or less."]}, "run_times": {"this_property": ["r²SCAN+rVV10 finite-difference Γ-point phonons with their ground state (10 atoms, 128 k-points): 1.9 min on 16 vCPUs (AMD EPYC).", "r²SCAN+rVV10 finite-difference Γ-point phonons with their ground state (10 atoms, 484 k-points): 8.8 min on 16 vCPUs (Intel Xeon).", "r²SCAN DFPT permittivity and Born charges with their ground state (10 atoms, 128 k-points, 968-point k-mesh for the density and further k-points of its own for the field's response): 1.8 min on 16 vCPUs (AMD EPYC).", "r²SCAN DFPT Raman tensors and χ⁽²⁾ with their ground state (10 atoms, 25 k-points, 1,600-point k-mesh for the density and further k-points of its own for the field's response): 29 min on 16 vCPUs (AMD EPYC).", "Together these used 11 vCPU-hours."]}}